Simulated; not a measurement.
{"formula": "NiRhO4", "space_group": "Cmmm", "property": "electric field gradients and quadrupole couplings", "method": {"name": "r²SCAN+U (U = 2.4 eV on Ni)", "program": "our DFT code", "known_error": "In our tests on 74 crystals, none a known magnet or with a U, 83 quadrupole couplings lay typically 10% from the measured ones, but small ones can be far off, and in four salts with nearly degenerate d orbitals Fe's Mössbauer splittings were mostly 1.6 to 3 times too large."}, "notes": ["The gradients are for atoms at rest. Vzz is the tensor's principal value of largest size. A coupling is the size of eQVzz/h, for the isotope's tabulated quadrupole moment Q (Stone, IAEA, INDC(NDS)-0833, 2021). A site's number counts its element's sites in the structure's order.", "The gradient at Ni is less sure than the known error says. In our repeats of gradients over 0.3 × 10²¹ V/m² that passed our other checks, our DFT code's and VASP's sizes differed by over a quarter at 17 of 48 sites of Ni and 12 of 44 of Ir, against 4% of all others.", "The gradients are those of the magnetic state, whose order, uneven filling of the orbitals or slight distortion can give a site a gradient or an asymmetry that the structure's symmetry forbids. Where it makes a site's atoms differ, the largest is given. An NQR line leaves out the hyperfine field of that order, which would split it.", "The remaining notes are on the crystal's structure and ground state.", "r²SCAN+U can choose the wrong magnetic order, or give one to a crystal that really has none."], "caution": "Some of these results are doubtful; see the notes after them.", "values": {"sites": {"Ni": {"Vzz_1e21_V_per_m2": 0.52, "asymmetry": 0.04, "isotope": "61Ni", "quadrupole_coupling_size_MHz": 2.05, "highest_NQR_line_MHz": 1.03}, "Rh": {"Vzz_1e21_V_per_m2": -6.42, "asymmetry": 0.45}, "O1": {"Vzz_1e21_V_per_m2": -7.26, "asymmetry": 0.11, "Vzz_axis": "along b", "isotope": "17O", "quadrupole_coupling_size_MHz": 4.5, "highest_NQR_line_MHz": 1.35}, "O2": {"Vzz_1e21_V_per_m2": -9.72, "asymmetry": 0.19, "Vzz_axis": "along a", "isotope": "17O", "quadrupole_coupling_size_MHz": 6.02, "highest_NQR_line_MHz": 1.79}}}, "structure": {"cell": {"a": 6.209, "b": 6.293, "c": 3.032}, "sites": [["Ni", "2a", 0, 0, 0], ["Rh", "2c", 0.5, 0, 0.5], ["O", "4h", 0.197, 0, 0.5], ["O", "4i", 0, 0.3033, 0]], "relaxed_in": "r²SCAN+U (U = 2.4 eV on Ni)", "starting_structure": "a calculated one from the Open Quantum Materials Database"}, "ground_state": {"method": "r²SCAN+U", "program": "our DFT code", "energy_above_hull_meV_per_atom": 90, "magnetic_order": "ferrimagnetic"}, "notes_on_the_results": {"notes": ["By Löwdin's projections, O1's p orbital along the axis of Vzz holds 1.71 electrons, and the two across it 1.57 each on average; O2's p orbital along the axis of Vzz holds 1.75 electrons, and the two across it 1.55 each on average. These counts move charge from anions to cations, so they compare only between sites with like neighbours, and to about 0.03 electron. In our tests an imbalance of under 0.2 electron followed the gradient poorly.", "At Ni and Rh, a coarser mesh of k-points may change the gradient by up to a quarter, or by 0.04 × 10²¹ V/m² where it is small.", "The remaining notes are on the crystal's structure and ground state.", "The electrons with a U may settle in several states, and this is the lowest that a search found in this cell.", "The crystal comes out as a metal with its U, which suits insulators: a U favours moments, and an order of charges or orbitals that would open a gap can be missed.", "The ground state leaves out spin–orbit coupling, which is strong on Rh, and can change or remove the moments, and with them the order and any gap."]}, "run_times": {"this_property": ["Our DFT code, r²SCAN+U single point with electric field gradients, 2 runs (6 atoms, spin-polarised): 30 s (3,000 k-points) and 46 s (6,422 k-points) on 16 vCPUs (AMD EPYC).", "Our DFT code, r²SCAN+U single point (6 atoms, 1,440 k-points, spin-polarised): 66 s on 4 vCPUs (Intel Xeon).", "Together these used 25 vCPU-minutes."]}}